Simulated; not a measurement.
{"series": "Interstitials at the 90° Shockley partial (As core; double period) in BAs", "what_changes": "the defect", "about": "These values are gathered from the members' own records, and the series may have further members that aren't given here. A pair of members is compared in the methods that have both. The methods disagree on it if two put it in opposite orders, each by more than any stated margin, and it's otherwise too close to tell if one is within that margin. Signs are counted likewise. A percentage is null where the mean size is within the margin. Agreement between methods doesn't show that they're right.", "quantities": [{"quantity": "the binding energy at the best place found, with the Fermi level at mid-gap unless a note says otherwise, in eV (positive for attraction)", "methods_and_checks": ["Plane-wave PAW DFT, on periodic arrays of dislocations 1 to 4 nm apart. r²SCAN relaxed the structures, and the other methods are single points. This kind of calculation missed its small check against measurements. In Si, r²SCAN binds neutral O 44% and neutral B 90% more strongly than measured, and neutral Au 53% more weakly, though measurements average over sites. A weaker check of sites, mostly against images of nitride alloys, passed with 9 of 10: in eight cases in GaN, AlN and diamond (four from one experiment) r²SCAN puts the solute on the observed side of the core, as its size alone would, and in GaN it picks the dislocation that gathers more Al, but not the one that gathers more Mg. Binding energies in other hosts, and the charge levels, are unchecked."], "members": [{"member": "H", "note": "Its charge is −1 at the core and +1 in the perfect crystal. Its Fermi level is 15% of the way up the gap. Its record lists doubts."}, {"member": "Li", "note": "Its charge is +1 at the core and +1 in the perfect crystal. Its Fermi level is 15% of the way up the gap. Its record lists doubts.", "r²SCAN": -0.05, "HSE06": -0.1, "dielectric-dependent r²SCAN hybrid": -0.08}, {"member": "Be", "note": "Its charge is −2 at the core and +2 in the perfect crystal. Its Fermi level is 15% of the way up the gap. Its record lists doubts."}, {"member": "O", "note": "Its Fermi level is 15% of the way up the gap. Its record lists doubts.", "r²SCAN": 2.16, "HSE06": 2.17, "dielectric-dependent r²SCAN hybrid": 2.2}, {"member": "F", "note": "Its charge is 0 at the core and +1 in the perfect crystal. Its Fermi level is 15% of the way up the gap. Its record lists doubts.", "r²SCAN": 2.0, "HSE06": 1.77, "dielectric-dependent r²SCAN hybrid": 1.86}, {"member": "Ni", "note": "Its Fermi level is 15% of the way up the gap."}, {"member": "Cu", "note": "Its charge is −1 at the core and +1 in the perfect crystal. Its Fermi level is 15% of the way up the gap. Its record lists doubts."}, {"member": "Zn", "note": "Its charge is −2 at the core and +2 in the perfect crystal. Its Fermi level is 15% of the way up the gap. Its record lists doubts."}]}]}